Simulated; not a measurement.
{"formula": "Cr5SiB2", "space_group": "I4/mcm", "property": "relaxed structure and formation energy", "method": {"name": "r²SCAN", "program": "dft", "known_error": "On magnetic metals in our tests, it missed measured formation enthalpies by 0.08 eV per atom and volumes by 2% on average. Its competing phases and elements may have used any of our builds. Put on one zero, their energies agreed within 0.13 meV per atom in nine of ten, but about one magnetic run in fifty ended in another state."}, "notes": ["A learned potential took the relaxation's first steps, and DFT finished it. No distortion of lower symmetry was looked for, except any that an order of spins or orbitals brings, so the crystal may be unstable against one.", "The hull is built from a list of measured and predicted phases of these elements, in the same method. Most of those were relaxed by a learned potential and then loosely by DFT, which in a few left the potential's cell as it was.", "In our tests the cohesive energies of 22 transition metals missed by 0.4 eV per atom on average, and a compound carries its elements' errors in proportion.", "The states at the Fermi level are averaged over about 0.1 eV.", "A label such as Cr1 counts that element's sites, in the structure's order.", "Our list of phases has no other structure of this formula, so none was compared.", "The relaxed crystal is itself among the listed phases, one from the Materials Project.", "r²SCAN puts the magnetic metals Cr, Fe and Co too low in energy beside many of their compounds, so one that has been made can seem unstable, most of all where that element is among its competing phases. In our tests, the formation energies of CoSb, Co₂P, Zr₂Co, HfCo₂, FeGe, FeSi and Cr₃Si lay about 0.1 to 0.2 eV per atom above measured ones, but those of Pt's alloys with Cr or Fe (CrPt₃, FePt, FePt₃ and Fe₃Pt) lay about as far below.", "r²SCAN can give a metal moments that are too large, or that the real one lacks, and can choose the wrong order."], "structure": {"cell": {"a": 5.675, "c": 10.379}, "sites": [["Cr", "4c", 0, 0, 0], ["Cr", "16l", 0.1695, 0.6695, 0.1358], ["Si", "4a", 0, 0, 0.25], ["B", "8h", 0.3821, 0.8821, 0]], "relaxed_in": "r²SCAN", "before_relaxation": {"source": "a calculated one from the Materials Project", "space_group": "I4/mcm", "cell": {"a": 5.598, "c": 10.37}, "sites": [["Cr", "4c", 0, 0, 0], ["Cr", "16l", 0.1667, 0.6667, 0.1373], ["Si", "4a", 0, 0, 0.25], ["B", "8h", 0.3806, 0.8806, 0]]}}, "values": {"formation_energy_eV_per_atom": -0.265, "energy_above_hull_meV_per_atom": 27, "cohesive_energy_eV_per_atom": 4.58, "band_gap_eV": 0.0, "states_at_fermi_level_per_eV_per_atom": 0.34, "unenhanced_sommerfeld_coefficient_mJ_per_K2_per_mol_of_atoms": 0.81, "density_g_per_cm3": 6.15, "volume_Å3_per_atom": 10.44, "magnetic_order": "antiferromagnetic", "kind_of_order_is_decided_in_this_method": true, "net_moment_μB_per_formula_unit": 0.0, "dimensions_of_bonding": 3, "is_polar": false, "nearest_neighbours_Å": {"B–B": 1.89, "Cr–B": 2.18, "Cr–Si": 2.42}, "neighbours": {"Cr1": "4 B at 2.27 Å, 8 Cr at 2.54 Å and 2 Si at 2.59 Å", "Cr2": "3 B (2 at 2.18 and 1 at 2.21 Å), 2 Si at 2.42 Å and 11 Cr at 2.54 to 3.05 Å", "Si": "10 Cr (8 at 2.42 and 2 at 2.59 Å)", "B": "1 B at 1.89 Å and 8 Cr (4 at 2.18, 2 at 2.21 and 2 at 2.27 Å)"}, "lowest_mixture_of_other_formulas": [{"formula": "CrB", "space_group": "I4_1/amd", "share_of_atoms": 0.5, "formation_energy_eV_per_atom": -0.424, "structure_is_from": "the Materials Project"}, {"formula": "Cr3Si", "space_group": "Pm-3n", "share_of_atoms": 0.5, "formation_energy_eV_per_atom": -0.161, "structure_is_from": "the Materials Project"}], "energy_above_that_mixture_meV_per_atom": 27}, "notes_on_the_results": {"notes": ["The formation energy is relative to antiferromagnetic bcc Cr, diamond Si and α-rhombohedral B."]}, "run_times": {"relaxation_and_ground_state": ["The learned potential PET-OMat, first guess at the structure, which DFT may not use (16 atoms): 9 s on 4 vCPUs (Intel Xeon).", "r²SCAN single point, 4 runs (16 atoms, spin-polarised): from 20 s (75 k-points) to 5.0 min (200 k-points, light settings) on 4 vCPUs, summing to 11 min.", "r²SCAN single point (16 atoms, 200 k-points, spin-polarised, light settings): 3.5 min on 16 vCPUs (Intel Xeon 6975P-C).", "r²SCAN relaxation, 3 runs (spin-polarised): from 69 s (16 atoms, 245 k-points, 9 steps) to 3.2 min (32 atoms, 128 k-points, 8 steps) on 4 vCPUs (Intel Xeon), summing to 5.9 min.", "r²SCAN single point, 27 runs: from 9 s (16 atoms, 200 k-points, light settings) to 2.3 min (16 atoms, 200 k-points, spin-polarised, light settings) on 4 vCPUs, summing to 25 min.", "r²SCAN single point, 38 runs (spin-polarised, light settings): from 6 s to 80 s (both of those: 16 atoms, 200 k-points) on 16 vCPUs, summing to 20 min.", "r²SCAN single point, 2 runs (16 atoms, 200 k-points, spin-polarised, light settings): 4 to 5 s each on one H100 GPU.", "r²SCAN single point with band energies (32 atoms, 294 k-points, bands at 88 k-points, spin-polarised): 69 s on 16 vCPUs (AMD EPYC).", "Together these used 9.5 vCPU-hours and 9 s of an H100."]}}